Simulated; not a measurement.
{"material": "amorphous Si₂₃As₁₁Se₅₈Te₈", "nominal_atomic_percent": {"As": 11.0, "Se": 58.0, "Si": 23.0, "Te": 8.0}, "how_its_cells_were_made": "A learned potential (a NEP) cooled 6 melts of about 100 atoms (starting temperature 1200 K) at 0.7 K/ps, under 0.3 GPa, and another, PET-MAD, annealed them. VASP, in r²SCAN+rVV10 without spin, then relaxed each glass's atoms and volume at 0 K. The melts were cooled under a load, which was chosen to bring six trial glasses near their measured densities. So fast a quench leaves more disorder than a real glass has, and the composition may really crystallise or unmix.", "cell": "Number 6 of 6. One cell's values scatter about the glass's.", "atoms_in_the_cell": {"As": 12, "Se": 59, "Si": 23, "Te": 8}, "structure": {"method": "A learned potential's quench, last relaxed in r²SCAN+rVV10 by our DFT code.", "cubic_cell_side_angstrom": 14.81, "positions_angstrom": {"As": [[10.81, 1.45, 14.2], [0.85, 8.36, 4.64], [14.24, 10.18, 1.75], [12.23, 1.37, 4.79], [11.87, 10.72, 1.77], [11.5, 7.37, 14.71], [2.27, 10.57, 9.91], [12.79, 7.3, 10.27], [9.2, 0.14, 6.67], [6.84, 4.96, 9.87], [8.13, 3.81, 4.09], [12.65, 12.99, 2.5]], "Se": [[6.23, 3.37, 5.53], [10.77, 4.53, 10.4], [4.07, 0.55, 9.61], [8.36, 11.94, 2.33], [1.22, 1.1, 11.8], [13.16, 1.91, 13.88], [8.06, 5.66, 7.9], [0.83, 13.71, 8.79], [11.6, 11.27, 7.84], [3.57, 11.94, 11.53], [2.73, 0.19, 5.88], [3.12, 5.55, 12.08], [8.13, 11.77, 7.58], [8.49, 8.49, 1.79], [14.23, 13.31, 0.66], [7.11, 4.98, 2.21], [6.51, 14.67, 0.18], [1.51, 3.25, 14.78], [10.28, 14.58, 8.8], [5.26, 13.81, 3.56], [9.92, 11.62, 11.1], [11.72, 10.76, 14.16], [4.54, 2.42, 2.11], [9.0, 4.15, 13.38], [13.19, 3.57, 4.55], [13.75, 0.18, 6.32], [0.17, 6.45, 9.78], [6.88, 13.56, 10.75], [10.11, 0.91, 11.97], [7.35, 10.89, 13.61], [13.09, 1.46, 9.97], [13.17, 13.33, 11.94], [4.86, 2.6, 13.16], [0.85, 1.14, 2.76], [13.84, 7.8, 2.09], [13.33, 9.67, 10.83], [10.1, 9.65, 4.94], [10.62, 13.93, 0.02], [10.31, 13.46, 5.05], [6.69, 7.06, 12.96], [0.09, 9.77, 7.66], [12.25, 7.43, 7.9], [6.66, 9.76, 10.43], [12.68, 5.61, 13.52], [1.27, 2.67, 8.23], [4.79, 11.26, 1.27], [10.01, 7.65, 12.74], [3.04, 14.45, 0.25], [5.06, 6.94, 5.79], [0.77, 6.38, 6.13], [4.32, 12.36, 7.9], [9.22, 5.89, 4.8], [3.94, 9.11, 13.38], [4.77, 4.63, 8.66], [4.24, 5.76, 0.56], [10.68, 5.62, 1.4], [2.0, 4.31, 3.75], [6.34, 10.16, 4.58], [10.47, 2.17, 6.26]], "Si": [[13.76, 0.75, 12.03], [6.17, 11.8, 3.02], [9.35, 2.99, 11.43], [10.0, 11.53, 6.25], [6.07, 5.21, 6.88], [9.9, 12.35, 8.94], [3.4, 4.2, 13.91], [2.28, 2.77, 2.08], [4.7, 1.24, 0.15], [0.5, 2.72, 4.4], [0.85, 1.45, 6.33], [12.51, 12.9, 14.06], [10.63, 5.49, 12.46], [4.83, 13.52, 1.3], [0.48, 1.04, 9.63], [6.12, 9.24, 12.6], [8.88, 6.36, 2.58], [4.73, 13.19, 10.03], [14.52, 7.47, 7.79], [4.46, 6.9, 13.39], [7.67, 11.52, 11.44], [8.37, 9.99, 3.5], [2.93, 14.19, 7.99]], "Te": [[7.43, 2.41, 9.97], [2.19, 9.94, 6.2], [14.17, 11.52, 4.07], [2.84, 8.02, 3.05], [5.49, 8.52, 7.76], [0.79, 9.59, 11.9], [1.2, 7.04, 1.0], [3.44, 8.19, 9.58]]}}, "density": {"method": "The volume that VASP's r²SCAN+rVV10 gave after the learned potential's quench.", "known_error": "It was about 4% under the measured density in 32 chalcogenide glasses and films.", "g_per_cm3": 3.69}, "thermal_conductivity": {"method": "Calculated by the harmonic theory of Allen and Feldman, in r²SCAN+rVV10 without spin, by our plane-wave PAW DFT code. That relaxed the cell's atoms again at its volume, to 0.003 eV/Å, and found its force constants by perturbation theory, at 300 eV and Γ. They were interpolated to 4×4×4 wavevectors, with the long-ranged forces of the Born charges. A mode's diffusivity sums its couplings to the others by the heat flux, and we gave that sum's delta function a Gaussian's standard deviation of 0.44 meV, which is four spacings of the lower half of the modes. The modes have Bose–Einstein statistics, and the structure is frozen at every temperature. Anharmonicity, the long free paths of sound waves, any electrons' heat and a film's interfaces are left out.", "known_error": "It usually reads low, and it failed its check on changes. For about 35 chalcogenide glasses and films at room temperature, it gave a median of about 0.75 of the measured value, and 0.6 to 1.15 for eight in ten. Most bulk selenides read about 0.7, as did Ge₂Sb₂Te₅, the best-measured film, while one laboratory's films and two Te-rich glasses mostly read high. It followed the changes among bulk Ge–Ga–Se glasses, but among like tellurides it did worse than assuming none. Other temperatures are unchecked, and many such glasses soften or crystallise below 600 K.", "at_300_k_w_per_m_k": 0.127, "along_x_y_and_z_at_300_k_w_per_m_k": [0.092, 0.146, 0.142], "by_temperature_w_per_m_k": {"100 K": 0.103, "150 K": 0.113, "200 K": 0.12, "250 K": 0.124, "300 K": 0.127, "400 K": 0.13, "500 K": 0.131, "600 K": 0.132}}, "dielectric_response": {"method": "Perturbation theory in r²SCAN+rVV10 by our DFT code, on one shifted k-point, with the ions' part from the harmonic modes at Γ. One soft mode can dominate that part in a cell.", "known_error": "These weren't checked against measurements, and defect levels in a quenched cell's gap can inflate them. In 99 chalcogenide cells the electronic constant was a median 6% above that of a method in VASP, and the static one 9%.", "electronic_dielectric_constant": 5.35, "static_dielectric_constant": 6.74, "mean_born_charges_e": {"As": 1.37, "Se": -1.11, "Si": 2.16, "Te": -0.06}}, "run_times": ["r²SCAN+rVV10 relaxation, perturbation theory with a field and Allen–Feldman sums in our DFT code (102 atoms): 1,313 s on 16 vCPUs (AMD EPYC)."]}